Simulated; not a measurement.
{"formula": "TiTaFe2", "space_group": "P4/mmm", "property": "orbital make-up of the electronic states", "method": {"name": "r²SCAN, with Löwdin's projections of the states", "program": "our DFT code", "known_error": "In our tests on 61 crystals, our DFT code and VASP agreed within 0.05 eV on a centre and 1 point on a share nine times in ten, but another choice of orbitals often changes a share by 10 to 60% of itself, and typically moves a centre by 0.1 eV, or by 0.3 for an early metal's d and 0.7 for a metal's p."}, "notes": ["Our DFT code projects the states on free atoms' orbitals, made orthogonal by Löwdin's method, and our own script averages over energy, so counts and shares are approximate.", "A shell's centre is the mean energy of the middle 80% of its filled states, over all its element's atoms, and its marks are the means around their 10% and 90% points. Its count includes its share of the bonds, so a formally empty shell has one too.", "Energies are from the Fermi level, and states are counted down to −12 eV, or −17 for Ti 3d and Ta 5d. A shell may have gaps between its marks, so its centre is a mean and needn't be a level. Weight in a distant band can pull a mark far out, and the centre too.", "Densities of states are of both spins, and are converged to about 5%, except beside narrow peaks and in dips. Those at the Fermi level are averaged over about 0.1 eV, so beside a steep edge they take in its tail.", "The rest of the states lies in shells that aren't named, such as most elements' outer s, or in no orbital, as between the atoms. Most metals' empty p shells aren't projected on, so their neighbours' counts and shares take in part of that weight.", "These states are calculated without spin–orbit coupling, which would split Ta 5d.", "The remaining notes are on the crystal's structure and ground state.", "r²SCAN puts the magnetic metals Cr, Fe and Co too low in energy beside many of their compounds, so one that has been made can seem unstable, most of all where that element is among its competing phases.", "r²SCAN can give a metal moments that are too large, or that the real one lacks, and can choose the wrong order."], "structure": {"cell": {"a": 4.276, "c": 3.017}, "sites": [["Ti", "1a", 0, 0, 0], ["Ta", "1c", 0.5, 0.5, 0], ["Fe", "2e", 0, 0.5, 0.5]], "relaxed_in": "r²SCAN", "starting_structure": "a calculated one from the Alexandria database"}, "values": {"filled_shells": {"Ti 3d": {"electrons_per_atom": 2.9, "centre_eV": -2.13, "lower_mark_eV": -4.0, "upper_mark_eV": -0.7}, "Ta 5d": {"electrons_per_atom": 4.1, "centre_eV": -2.83, "lower_mark_eV": -4.4, "upper_mark_eV": -1.0}, "Fe 3d": {"electrons_per_atom": 6.9, "centre_eV": -2.03, "lower_mark_eV": -3.6, "upper_mark_eV": -0.7}}, "states_at_the_fermi_level_per_eV_per_atom": 0.54, "mean_states_per_eV_per_atom_in_ranges_from_the_fermi_level": {"−1.5 to 0 eV": 1.09, "−0.3 to 0 eV": 0.74, "0 to 0.3 eV": 0.53, "0 to 1.5 eV": 0.79}, "shares_at_the_fermi_level_percent": {"Fe 3d": 42, "Ta 5d": 22, "Ti 3d": 16, "the rest": 19}, "states_at_the_fermi_level_per_eV_per_atom_of_its_element": {"Ti 3d": 0.35, "Ta 5d": 0.48, "Fe 3d": 0.46}}, "ground_state": {"method": "r²SCAN", "program": "our DFT code", "energy_above_hull_meV_per_atom": 31, "magnetic_order": "ferrimagnetic"}, "notes_on_the_results": {"notes": ["Within 1.5 eV of the Fermi level the density of states, per eV and atom and averaged over about 0.1 eV, is highest (1.84) at the lower end of that range. Within 1.5 eV of the Fermi level it is lowest (0.53) at +0.10 eV."]}, "run_times": {"this_property": ["Our DFT code, r²SCAN single point with density of states (4 atoms, 768 k-points, 4,950-point k-mesh for the density of states, spin-polarised): 61 s on 4 vCPUs (Intel Xeon)."]}}